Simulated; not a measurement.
{"material": "amorphous Sb₁₂In₁₁Te₇₇", "family": "selector and phase-change alloys", "design": {"base": "Te", "second": "Sb", "second_percent": 12, "third": "In", "third_percent": 11, "fourth": null, "fourth_percent": 0}, "nominal_atomic_percent": {"In": 11.0, "Sb": 12.0, "Te": 77.0}, "method": "One cell of this glass. A learned potential (a NEP) made a melt of about 100 atoms at 1400 K. The DFT code then cooled it on r²SCAN+rVV10's own forces, from 1200 to 300 K at 14 K/ps under 0.3 GPa, at Γ, with large-core PAW datasets, a cutoff of 300 eV, a smearing of 0.15 eV, steps of 12 fs and a loose convergence of the electrons. It then relaxed the atoms and the volume at 0 K, with its usual datasets. One cell's values scatter about the glass's. The load was chosen to bring six trial glasses near their measured densities when a learned potential cooled them. So fast a quench leaves more disorder than a real glass has, and the composition may really crystallise or unmix. The DFT code calculated the cells in r²SCAN+rVV10 at Γ, without spin. A cell counts as relaxed if no force is over 0.15 eV/Å. A learned potential proposes how the ions follow a strain or a field, and directions in which it slides are pinned. That can leave one cell's modulus a fifth too high. The moduli are Voigt's averages, an upper bound. Neighbours are counted within 0.4 Å of the sum of their covalent radii but not across four-membered rings, and their means are over the atoms. The mean bond length averages each kind of bond's median. The formation energy is from the elements' crystals, in the same build and at the same cutoff but on their own k-meshes, with no correction. The electrons' responses are plain r²SCAN's. ε∞ and the Born charges are by perturbation theory, on a shifted 2×2×2 mesh. The spectrum is the DFT code's, of independent electrons on a 2×2×2 mesh, with the empty bands raised by HSE06's shift. Tauc's line is fitted where α is 100,000 to 400,000 per cm. The index is at 1550 nm, from that spectrum alone. The index leaves out the defects' absorption, below the Tauc gap or under 0.25 eV in r²SCAN. From that cut up to the foot of the range of Tauc's fit, or to 0.2 eV above the cut if that is higher, ε₂ is capped by a curve of Tauc's form, (1 − cut/E)², which is scaled to meet the spectrum there, so that ε₂ falls to zero with no step. That shape is a choice. The cut, and the share of ε₂ that the cap keeps, are the whole glass's. A nearly gapless cell's index can be a fifth from the others'. In plain r²SCAN this cell's gap is 0.51 eV at Γ, but 0.42 eV on the spectrum's mesh, so a gap at Γ overstates its band gap.", "check_against_measurements": "None of these values has been checked against measurements.", "atoms_in_the_cell": {"In": 11, "Sb": 11, "Te": 75}, "density_g_per_cm3": 5.66, "youngs_modulus_gpa": null, "mean_coordination": 2.701, "mean_bond_length_angstrom": 2.847, "formation_energy_ev_per_atom": -0.04, "static_dielectric_constant": 29.213, "refractive_index": 4.206, "tauc_gap_ev": 0.785, "bulk_modulus_gpa": null, "shear_modulus_gpa": null, "electronic_dielectric_constant": 15.817, "hse06_gap_between_levels_at_gamma_ev": 0.766, "failures": [], "structure_relaxed_by_dft": {"cubic_cell_side_angstrom": 15.286, "positions_angstrom": {"In": [[5.751, 4.55, 1.456], [11.108, 11.807, 13.395], [12.895, 11.38, 1.495], [10.396, 8.715, 15.152], [6.337, 6.544, 13.432], [3.86, 10.045, 14.194], [2.938, 4.159, 3.803], [12.392, 7.6, 6.074], [10.241, 4.04, 7.291], [7.962, 0.723, 8.777], [1.89, 0.913, 9.806]], "Sb": [[12.449, 8.125, 11.415], [0.566, 1.058, 3.707], [12.682, 1.195, 5.162], [5.376, 10.115, 2.721], [13.426, 4.729, 9.66], [2.052, 5.478, 8.116], [11.07, 2.839, 1.104], [2.847, 9.632, 10.06], [6.869, 12.435, 6.299], [2.46, 4.58, 10.854], [0.41, 1.36, 14.64]], "Te": [[14.142, 14.335, 10.924], [7.628, 11.448, 3.695], [10.141, 11.425, 0.825], [3.654, 7.322, 13.397], [13.617, 8.733, 2.24], [4.921, 14.223, 15.165], [1.353, 2.914, 5.667], [9.01, 2.14, 2.889], [2.729, 11.68, 8.058], [12.305, 12.363, 5.422], [10.491, 14.35, 8.431], [7.964, 6.351, 6.466], [7.699, 14.588, 15.067], [11.3, 7.235, 2.139], [13.938, 13.159, 3.356], [4.434, 6.937, 7.892], [4.283, 11.648, 11.836], [9.044, 9.727, 7.31], [13.106, 1.156, 13.535], [7.504, 7.966, 0.425], [1.217, 9.604, 5.712], [6.079, 4.511, 7.396], [8.005, 1.649, 11.377], [3.356, 12.047, 2.722], [6.983, 10.765, 11.827], [0.175, 2.887, 10.988], [5.384, 14.112, 4.601], [11.684, 3.849, 4.87], [13.837, 10.429, 10.466], [15.12, 6.707, 11.165], [13.487, 5.524, 14.018], [6.892, 6.965, 4.009], [13.893, 10.041, 6.53], [6.392, 10.674, 0.05], [1.945, 10.374, 0.926], [11.21, 6.535, 8.483], [7.795, 14.167, 11.742], [11.399, 2.345, 9.274], [10.568, 14.022, 11.719], [1.501, 4.868, 1.432], [1.049, 15.021, 7.342], [8.016, 2.368, 6.529], [4.544, 0.593, 6.633], [3.399, 2.973, 14.106], [3.801, 6.877, 4.342], [2.865, 0.624, 2.117], [13.798, 11.825, 14.143], [10.155, 8.802, 4.858], [8.655, 14.741, 2.394], [0.565, 7.829, 8.7], [11.428, 0.184, 0.278], [0.888, 10.466, 11.94], [11.751, 4.814, 12.007], [5.197, 2.616, 3.336], [4.325, 0.609, 13.003], [14.662, 2.815, 1.766], [10.352, 14.759, 5.589], [9.382, 4.25, 14.555], [15.022, 12.923, 8.668], [14.108, 5.68, 4.952], [9.911, 9.469, 12.347], [0.993, 14.247, 0.7], [6.295, 8.529, 9.991], [0.919, 7.498, 3.846], [13.67, 1.338, 7.775], [4.163, 2.53, 9.814], [5.629, 14.408, 8.697], [10.715, 11.424, 8.615], [13.402, 8.449, 14.106], [1.427, 14.597, 12.092], [4.978, 10.398, 6.827], [6.255, 3.716, 14.103], [3.909, 6.781, 1.37], [7.802, 6.529, 11.077], [8.452, 5.435, 1.82]]}}, "notes_on_the_results": {"why_null": "Values of youngs_modulus_gpa, bulk_modulus_gpa and shear_modulus_gpa that aren't known to be sound are left out."}, "run_times": ["melt and quench on a learned NEP in LAMMPS, and an anneal on PET-MAD-S 1.6, of which only 4 hot melts are used here, 6 runs (97 to 103 atoms): 614 to 855 s each on 4 vCPUs (Intel Xeon).", "r²SCAN+rVV10 dynamics in the DFT code, for one of a quench's four stages, 16 runs (97 to 103 atoms): 176 to 284 s each on one H100.", "r²SCAN+rVV10 relaxation, 4 runs (97 to 103 atoms): 105 to 175 s each on 8 vCPUs (AMD EPYC).", "r²SCAN optical spectrum and HSE06 levels in the DFT code, 4 runs (97 to 103 atoms): 242 to 465 s each on 16 vCPUs (Intel Xeon).", "r²SCAN+rVV10 elastic constants in the DFT code, with the ions' moves proposed by the learned potential PET-MAD-S 1.6, 4 runs (97 to 103 atoms): 174 to 476 s each on 16 vCPUs (AMD EPYC, Intel Xeon).", "r²SCAN response to a field in the DFT code, 3 runs (97 to 103 atoms): 26 to 30 s each on one H100.", "r²SCAN+rVV10 force constants in the DFT code, along moves proposed by the learned potential PET-MAD-S 1.6, 3 runs (97 to 103 atoms): 115 to 298 s each on 16 vCPUs (AMD EPYC, Intel Xeon)."]}